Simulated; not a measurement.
{"material": "amorphous Si₈₁N₁₂O₇ at 2.475 g/cm³", "nominal_atomic_percent": {"N": 12.0, "O": 7.0, "Si": 81.0}, "how_its_cells_were_made": "Learned potentials (NEPs) cooled 6 melts of about 100 atoms (starting temperature 2700 to 2900 K) at 4.7 to 5.1 K/ps, at the stated density. Of several coolings of each, the amorphous one of lowest energy was annealed by the learned potential PET-MAD. The amorphous ones were 5 from NEP89 and 1 from the NEP fitted to PBEsol. VASP, in r²SCAN+rVV10 without spin, then relaxed each glass's atoms at 0 K. Springs hindered gas molecules from forming while it was hot. The density is an input. So fast a quench leaves far more dangling bonds than a real film has, and the composition may really crystallise or unmix.", "cells": 6, "density": {"method": "It's an input.", "g_per_cm3": 2.48}, "pressure": {"method": "The static pressure at that density, in r²SCAN+rVV10 by our DFT code.", "known_error": "It was within 1.5 GPa of VASP's in 19 films. It depends on the quench, and isn't a prediction of a deposited film's stress.", "gpa": 1.5}, "thermal_conductivity": {"method": "Calculated by the harmonic theory of Allen and Feldman, in r²SCAN+rVV10 without spin, by our plane-wave PAW DFT code. That relaxed each cell's atoms again at its volume, to 0.003 eV/Å, and found its force constants by perturbation theory, at 500 eV and the k-point (¼, ¼, ¼). They were interpolated to 4×4×4 wavevectors, with the long-ranged forces of the Born charges. Those forces are left out in cells 1 and 3, where the filled and empty levels at that k-point, which may be a defect's, lie within 0.5 eV, and the levels there are smeared by 0.05 eV. A mode's diffusivity sums its couplings to the others by the heat flux, and we gave that sum's delta function a Gaussian's standard deviation of 1.2 meV, which is four spacings of the lower half of the modes. The modes have Bose–Einstein statistics, and the structure is frozen at every temperature. Anharmonicity, the long free paths of sound waves, any electrons' heat and a film's interfaces are left out.", "known_error": "It failed its check, and can read far too low. For 17 films of silicon nitride, silicon and carbon at room temperature, it gave a median 0.7 of the measured value, and 0.4 to 1.0 for eight in ten. It told them apart no better than one constant does. Hydrogenated silicon came out at a third of the measured value, and a bulk diamond-like carbon at under a tenth. Three carbon films read 0.8 to 1.5 at room temperature, and 0.4 to 0.9 at 100 K.", "numerical_tests": "In tests on ten networks' cells, more k-points moved the value at 300 K by 1% or less, and the Born charges' forces by up to 3%. Twice the atoms raised silicon's by 11%. VASP's force constants, with our own sum, agreed within about 1% in one cell.", "cautions": ["Some of these results are doubtful; see the notes after them."], "at_300_k_w_per_m_k": 0.762, "its_standard_error_over_the_cells": 0.009, "by_cell_at_300_k_w_per_m_k": {"1": 0.771, "2": 0.744, "3": 0.781, "4": 0.78, "5": 0.727, "6": 0.77}, "thermal_diffusivity_at_300_k_mm2_per_s": 0.426, "by_temperature_w_per_m_k": {"100 K": 0.432, "150 K": 0.584, "200 K": 0.674, "250 K": 0.728, "300 K": 0.762, "400 K": 0.801, "500 K": 0.82, "600 K": 0.831}, "notes_on_the_results": {"cautions": ["In every cell, halving or doubling the Gaussian changes the value at 100 K by 11 to 15%."]}}, "minimum_thermal_conductivity": {"method": "Cahill and Pohl's formula, for comparison, with the speeds of sound from Voigt's averages of VASP's r²SCAN+rVV10 elastic constants. For those a learned potential proposed how the ions follow a strain.", "known_error": "For 17 films, the value at 300 K was a median 0.75 of the measured one, and 0.55 to 1.5 for eight in ten. It told them apart no better than one constant does.", "longitudinal_and_transverse_speeds_km_per_s": [7.91, 4.56], "at_300_k_w_per_m_k": 1.1, "at_high_temperature_w_per_m_k": 1.4}, "thermodynamics": {"method": "Our harmonic sums over the same r²SCAN+rVV10 modes of our DFT code, at constant volume.", "known_error": "They weren't checked against measurements. They leave out anharmonicity, expansion, the glass transition and the configurational entropy.", "heat_capacity_j_per_g_k": {"100 K": 0.273, "150 K": 0.436, "200 K": 0.562, "250 K": 0.655, "300 K": 0.722, "400 K": 0.81, "500 K": 0.86, "600 K": 0.891}, "vibrational_entropy_at_300_k_j_per_k_and_mole_of_atoms": 17.9, "zero_point_energy_mev_per_atom": 72.7}, "vibrations": {"method": "Our sums over the same harmonic r²SCAN+rVV10 modes and Allen–Feldman diffusivities of our DFT code, with the cells pooled. A participation ratio is 1 where all atoms share a mode's energy equally.", "known_error": "They weren't checked against measurements. In four cells of various glasses, VASP's wavenumbers agreed within about 5 cm⁻¹ (root mean square). So small a cell describes the lowest band poorly, and overstates a localised mode's participation ratio.", "columns": ["per cent of the modes", "their mean diffusivity in mm²/s", "per cent of the conductivity at 300 K", "their mean participation ratio at Γ", "per cent of the infrared intensity at Γ, by the Born charges of cells 2, 4, 5 and 6"], "by_wavenumber_per_cm": {"0 to 100": [4.0, 1.353, 16.9, 0.37, 0.6], "100 to 200": [21.5, 0.594, 38.8, 0.51, 1.8], "200 to 300": [13.7, 0.545, 21.1, 0.49, 1.9], "300 to 400": [16.4, 0.357, 14.8, 0.46, 5.4], "400 to 500": [20.1, 0.157, 6.9, 0.36, 7.4], "500 to 600": [10.8, 0.058, 1.2, 0.17, 4.6], "600 to 700": [1.8, 0.014, 0.0, 0.09, 2.1], "700 to 800": [3.2, 0.015, 0.1, 0.05, 15.8], "800 to 900": [3.4, 0.027, 0.1, 0.05, 31.0], "900 to 1000": [2.9, 0.019, 0.0, 0.05, 15.8], "1000 to 1100": [1.7, 0.008, 0.0, 0.04, 11.8], "1100 to 1200": [0.3, 0.006, 0.0, 0.03, 1.7]}}, "dielectric_response": {"method": "Perturbation theory in r²SCAN+rVV10 by our DFT code, on a shifted 2×2×2 mesh, with the ions' part from the harmonic modes at Γ. One soft mode can dominate that part in a cell, so these are medians over cells 2, 4, 5 and 6.", "known_error": "These weren't checked against measurements, and defect levels in a quenched cell's gap can inflate them. In 16 cells the electronic constant was a median 7% above that of a method in VASP, and the static one 11%.", "electronic_dielectric_constant": 15.5, "static_dielectric_constant": 18.2, "mean_born_charges_e": {"N": -3.45, "O": -2.55, "Si": 0.73}}, "run_times": ["r²SCAN+rVV10 relaxation, perturbation theory and Allen–Feldman sums in our DFT code, 2 runs (100 atoms): 558 to 583 s each on 16 vCPUs (AMD EPYC).", "r²SCAN+rVV10 relaxation, perturbation theory with a field and Allen–Feldman sums in our DFT code, 4 runs (100 atoms): 813 to 1,042 s each on 16 vCPUs (AMD EPYC)."]}